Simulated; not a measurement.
{"material": "amorphous SiO₂/largely crystalline HfO₂ with an oxide layer of 75% Zr and 25% Sn", "family": "dipole layers between amorphous silica and largely crystalline hafnia", "design": {"dopant": "Zr", "codopant": "Sn", "share": 25}, "added_cations_1e14_per_cm2": {"Sn": 1.81, "Zr": 5.44}, "method": "Learned potentials made this structure. NEP89 quenched the two films, and PET-MAD relaxed them, and then, with every mass set to 25 u, melted the middle of the stack at 5000 K, held it at 3200 K for 4.5 ps, cooled it to 1400 K in 9 ps and then to 100 K, and relaxed it. r²SCAN at 500 eV (PAW, Γ point, dipole correction) then relaxed it for up to 12 steps, towards 0.12 eV/Å. Atoms tagged 0 stayed where the potentials put them, and those tagged 2 moved as one body. The undoped stacks' and crystalline oxides' values were calculated beforehand in the DFT code, with the same PAW files. A threshold shift is the vacuum step of a blank, which is the same stack with a layer of HfO₂, less this stack's.", "check_against_measurements": "This method missed its check: for six elements, differences between mean shifts were 0.32 V off, where 0.25 was allowed and predicting no change gives 0.44. That supports a large change's direction, and not its size. The other quantities are unchecked. No measured shift was compared for Sn. No measured shift was compared for Zr.", "limits": "There is no silicon channel, gate metal or fixed charge, and the layer was put at the interface by hand. The potentials have no explicit long-range electrostatics. PET-MAD's energies favour large dipoles more than r²SCAN's do, so it probably exaggerates differences between layers. The slab's free faces can set its gap. The melt's height is fixed by an assumed volume for each oxide, which the added thickness mostly repeats.", "note": "This is one small glass. Its step scatters from glass to glass by 0.6 to 1.2 V, depending on the layer, so only the mean of many is a prediction. A state's shares are as the DFT code divides it among the atoms, and another division would give other shares.", "zero_of_the_shifts": "The blank only adds HfO₂ to HfO₂, which should shift nothing, yet its vacuum step lies 0.26 ± 0.05 V from that of the stack with no layer, for an unknown cause. So the zero of these shifts is unsure by about that much, and those from the blank were mostly more negative than the measured ones. This layer's mean shift is negative from the blank and positive from the stack with no layer, so the calculation doesn't show which way it moves a threshold.", "threshold_shift_of_all_cells_V": {"mean": -0.15, "standard_error": 0.069, "cells": 124, "mean_from_the_stack_with_no_layer": 0.107}, "r2SCAN": {"vacuum_step_hafnia_less_silica_eV": -1.256, "slab_gap_eV": 2.609, "highest_filled_state_shares": {"O": 0.93, "Si": 0.0, "Hf": 0.05, "Zr": 0.01, "Sn": 0.0}, "lowest_empty_state_shares": {"O": 0.57, "Si": 0.03, "Hf": 0.03, "Zr": 0.01, "Sn": 0.36}, "threshold_shift_V": -0.37, "largest_force_left_eV_per_angstrom": 0.803, "dopants": {"Sn": {"effective_coordination_number": 4.57, "oxygen_bond_angstrom": 2.031, "share_of_its_oxygens_on_Si": 0.44, "share_of_its_oxygens_on_Hf": 0.56}, "Zr": {"effective_coordination_number": 5.22, "oxygen_bond_angstrom": 2.073, "share_of_its_oxygens_on_Si": 0.34, "share_of_its_oxygens_on_Hf": 0.66}}, "Si_O_Si_bridges": 41, "oxygens_on_one_Si": 14, "O_O_bonds": 0}, "structure_from_the_learned_potentials": {"cell_angstrom": [10.5, 10.5, 29.0], "elements": "O Si O O O O O O O O O O O Si Si Si O O Si Si O O O O Si Si O Si Si O Si O Si O O O O Si O Si Si O O O Si O O O O O Si O O O O O O O Si O Si O Si O O Si Si Si Si O O O O Hf O O O Hf O O O Hf O O Hf O O Hf Hf O O Hf O O O O Hf O O O O Hf Hf O Hf O Hf Hf O Hf O O O Hf O O Hf O O Hf O O O Hf Hf O Hf O O O O Hf Hf O O Hf O O O O O Hf O O O O O O Zr Zr O Sn O O O Zr O O O Zr O O Sn Zr O Zr O O", "tags": "100110001110111100110010000011100110110001111101011010011110000111001100121121222111221122211111122121222221211212221121221121112212211221112221111111111111111111111111", "positions_angstrom": [[7.15, 8.868, 12.006], [8.002, 7.991, 6.106], [7.133, 3.147, 7.476], [7.954, 6.508, 9.483], [1.799, 6.362, 10.872], [8.863, 3.274, 5.569], [6.727, 7.056, 5.719], [1.797, 2.548, 8.555], [2.138, 8.344, 12.55], [4.682, 4.662, 12.663], [5.581, 7.788, 9.25], [3.029, 1.208, 6.641], [0.769, 0.329, 12.453], [5.811, 9.865, 12.117], [0.314, 6.153, 14.714], [5.4, 5.939, 11.996], [7.755, 9.486, 5.444], [6.931, 1.698, 5.22], [3.778, 3.524, 11.862], [4.344, 9.238, 14.842], [6.109, 5.636, 7.852], [7.339, 0.576, 7.58], [0.593, 4.423, 9.578], [2.779, 5.827, 8.457], [5.842, 5.8, 6.264], [6.678, 1.872, 8.347], [9.803, 2.257, 8.024], [6.895, 0.259, 6.021], [4.477, 8.934, 9.527], [4.291, 7.086, 11.863], [2.789, 7.536, 11.364], [10.271, 7.116, 8.237], [10.006, 3.238, 6.706], [2.833, 2.937, 13.019], [4.828, 2.484, 11.232], [5.298, 10.439, 6.023], [7.256, 3.323, 12.133], [6.404, 2.175, 11.407], [10.113, 4.796, 7.152], [2.876, 5.554, 6.857], [8.895, 7.682, 8.895], [7.019, 1.944, 9.911], [8.868, 0.376, 11.502], [3.053, 8.407, 10.029], [8.711, 9.298, 11.565], [9.594, 2.079, 13.428], [8.03, 8.326, 7.69], [3.034, 4.156, 10.578], [1.516, 6.285, 6.272], [5.708, 9.594, 18.167], [10.086, 1.342, 12.062], [4.183, 9.732, 8.189], [6.371, 0.843, 12.382], [0.881, 2.665, 6.057], [4.234, 6.1, 6.134], [9.183, 8.661, 10.161], [2.82, 9.874, 14.886], [5.075, 9.893, 10.696], [2.032, 5.169, 9.807], [3.01, 3.944, 6.664], [10.464, 6.344, 6.813], [6.355, 4.455, 5.449], [4.367, 0.51, 7.227], [1.233, 5.135, 13.922], [10.491, 2.174, 10.702], [6.356, 6.371, 9.249], [2.219, 2.569, 6.976], [7.271, 3.165, 5.864], [0.352, 2.813, 9.274], [5.849, 5.503, 10.505], [9.401, 7.14, 5.807], [5.075, 1.674, 8.129], [0.402, 0.207, 15.37], [9.18, 10.098, 23.352], [0.385, 7.254, 20.069], [5.986, 3.02, 14.685], [5.68, 8.635, 21.959], [0.437, 3.26, 18.365], [2.18, 0.858, 21.772], [2.181, 3.383, 21.961], [7.431, 0.892, 23.728], [7.467, 8.507, 18.336], [5.281, 4.604, 17.804], [2.202, 9.779, 17.814], [7.429, 7.516, 22.249], [3.928, 6.142, 23.72], [9.062, 6.957, 18.098], [5.816, 1.586, 16.03], [2.18, 10.1, 23.354], [3.931, 8.95, 23.78], [9.178, 0.852, 21.77], [5.823, 0.641, 19.645], [6.83, 5.536, 15.521], [9.733, 1.673, 17.79], [2.192, 4.378, 18.121], [9.193, 4.358, 18.06], [2.087, 0.84, 16.337], [3.93, 0.892, 23.724], [2.18, 8.633, 21.962], [5.622, 7.107, 17.972], [5.681, 6.109, 21.767], [2.164, 5.82, 19.64], [3.93, 2.267, 22.253], [9.18, 3.378, 21.964], [5.68, 4.852, 23.349], [7.427, 3.702, 23.779], [3.929, 7.519, 22.251], [2.198, 0.559, 19.732], [7.429, 8.95, 23.776], [3.953, 8.508, 18.461], [7.349, 4.73, 19.918], [0.431, 3.699, 23.779], [7.482, 1.85, 20.077], [5.681, 10.101, 23.352], [9.182, 8.629, 21.961], [0.427, 6.14, 23.729], [9.171, 0.682, 19.526], [2.209, 7.268, 18.188], [9.184, 6.102, 21.768], [0.436, 8.446, 18.463], [2.174, 6.107, 21.77], [3.931, 3.702, 23.779], [7.517, 9.921, 19.794], [8.735, 5.561, 16.514], [0.43, 7.513, 22.254], [3.914, 4.69, 19.976], [9.078, 5.671, 19.723], [0.5, 9.932, 19.819], [0.431, 8.949, 23.78], [7.43, 6.143, 23.72], [9.24, 9.517, 18.063], [2.18, 4.851, 23.352], [7.429, 2.265, 22.254], [0.413, 4.71, 19.882], [7.37, 7.292, 20.02], [0.43, 2.264, 22.253], [5.68, 3.384, 21.958], [9.176, 5.995, 14.224], [3.624, 5.034, 15.525], [0.409, 2.022, 20.078], [5.683, 0.858, 21.772], [9.18, 4.85, 23.353], [0.428, 0.89, 23.724], [3.943, 1.987, 20.126], [5.237, 10.302, 15.609], [6.708, 6.254, 12.981], [7.899, 7.845, 15.93], [3.887, 9.95, 19.857], [9.487, 1.785, 15.537], [7.353, 4.125, 13.966], [5.44, 1.833, 18.005], [5.089, 6.011, 16.303], [0.989, 2.699, 16.016], [2.195, 1.84, 18.18], [0.18, 5.668, 16.256], [5.718, 5.739, 19.658], [7.718, 1.056, 15.894], [3.968, 7.272, 20.074], [0.587, 7.72, 14.812], [1.041, 9.381, 13.796], [9.398, 8.647, 12.926], [3.582, 2.103, 15.878], [7.962, 7.596, 13.985], [3.892, 3.258, 18.482], [8.693, 3.712, 15.456], [2.418, 3.73, 14.801], [4.969, 9.219, 13.329], [4.383, 7.839, 15.662]]}, "structure_after_r2SCAN": {"cell_angstrom": [10.5, 10.5, 29.0], "elements": "O Si O O O O O O O O O O O Si Si Si O O Si Si O O O O Si Si O Si Si O Si O Si O O O O Si O Si Si O O O Si O O O O O Si O O O O O O O Si O Si O Si O O Si Si Si Si O O O O Hf O O O Hf O O O Hf O O Hf O O Hf Hf O O Hf O O O O Hf O O O O Hf Hf O Hf O Hf Hf O Hf O O O Hf O O Hf O O Hf O O O Hf Hf O Hf O O O O Hf Hf O O Hf O O O O O Hf O O O O O O Zr Zr O Sn O O O Zr O O O Zr O O Sn Zr O Zr O O", "tags": "100110001110111100110010000011100110110001111101011010011110000111001100121121222111221122211111122121222221211212221121221121112212211221112221111111111111111111111111", "positions_angstrom": [[7.208, 8.908, 11.908], [8.002, 7.991, 6.106], [7.133, 3.147, 7.476], [7.954, 6.522, 9.513], [1.793, 6.391, 10.808], [8.863, 3.274, 5.569], [6.727, 7.056, 5.719], [1.797, 2.548, 8.555], [2.042, 8.374, 12.436], [4.696, 4.666, 12.621], [5.654, 7.85, 9.244], [3.029, 1.208, 6.641], [0.678, 0.468, 12.498], [5.902, 9.899, 12.097], [0.614, 6.252, 14.328], [5.399, 5.936, 11.963], [7.755, 9.486, 5.444], [6.931, 1.698, 5.22], [3.728, 3.54, 11.925], [4.39, 9.314, 14.773], [6.109, 5.636, 7.852], [7.339, 0.576, 7.58], [0.585, 4.449, 9.544], [2.779, 5.827, 8.457], [5.842, 5.8, 6.264], [6.678, 1.872, 8.347], [9.803, 2.257, 8.024], [6.895, 0.259, 6.021], [4.523, 8.962, 9.535], [4.278, 7.098, 11.93], [2.794, 7.524, 11.344], [10.271, 7.116, 8.237], [10.006, 3.238, 6.706], [2.832, 3.0, 13.144], [4.757, 2.47, 11.278], [5.298, 10.439, 6.023], [7.247, 3.387, 11.898], [6.335, 2.187, 11.372], [10.113, 4.796, 7.152], [2.876, 5.554, 6.857], [8.895, 7.682, 8.895], [6.964, 1.847, 9.909], [8.857, 0.411, 11.476], [3.121, 8.391, 10.024], [8.756, 9.322, 11.515], [9.486, 2.35, 13.24], [8.03, 8.326, 7.69], [2.962, 4.132, 10.633], [1.516, 6.285, 6.272], [6.069, 9.626, 17.787], [10.02, 1.443, 11.993], [4.183, 9.732, 8.189], [6.38, 0.904, 12.415], [0.881, 2.665, 6.057], [4.234, 6.1, 6.134], [9.231, 8.698, 10.11], [2.863, 9.805, 14.556], [5.092, 9.927, 10.72], [2.033, 5.166, 9.802], [3.01, 3.944, 6.664], [10.464, 6.344, 6.813], [6.355, 4.455, 5.449], [4.367, 0.51, 7.227], [1.689, 5.474, 13.482], [10.48, 2.221, 10.652], [6.358, 6.397, 9.236], [2.219, 2.569, 6.976], [7.271, 3.165, 5.864], [0.35, 2.849, 9.238], [5.766, 5.534, 10.445], [9.401, 7.14, 5.807], [5.075, 1.674, 8.129], [0.667, 0.235, 15.329], [9.548, 10.108, 22.993], [0.713, 7.277, 19.687], [6.355, 3.245, 14.5], [6.048, 8.644, 21.599], [0.838, 3.222, 18.118], [2.548, 0.867, 21.413], [2.549, 3.393, 21.601], [7.799, 0.902, 23.368], [7.814, 8.528, 17.869], [5.679, 4.593, 17.437], [2.575, 9.82, 17.442], [7.797, 7.526, 21.889], [4.296, 6.152, 23.36], [9.471, 6.932, 17.605], [6.046, 1.716, 15.721], [2.548, 10.11, 22.994], [4.299, 8.96, 23.42], [9.546, 0.862, 21.41], [6.18, 0.63, 19.292], [7.328, 5.74, 15.281], [9.931, 1.724, 17.55], [2.531, 4.406, 17.731], [9.625, 4.328, 17.816], [2.546, 0.933, 15.989], [4.298, 0.902, 23.364], [2.548, 8.643, 21.602], [6.035, 7.096, 17.674], [6.049, 6.119, 21.408], [2.544, 5.854, 19.281], [4.298, 2.277, 21.893], [9.548, 3.388, 21.604], [6.048, 4.861, 22.989], [7.795, 3.712, 23.419], [4.297, 7.528, 21.891], [2.58, 0.527, 19.39], [7.797, 8.96, 23.416], [4.315, 8.516, 18.034], [7.742, 4.749, 19.569], [0.799, 3.709, 23.419], [7.836, 1.84, 19.75], [6.049, 10.111, 22.993], [9.55, 8.639, 21.601], [0.795, 6.15, 23.369], [9.495, 0.625, 19.244], [2.538, 7.282, 17.825], [9.552, 6.112, 21.408], [0.802, 8.485, 18.068], [2.542, 6.116, 21.41], [4.299, 3.711, 23.419], [7.852, 9.907, 19.416], [9.235, 5.371, 16.23], [0.798, 7.522, 21.894], [4.274, 4.702, 19.597], [9.46, 5.742, 19.376], [0.867, 9.924, 19.458], [0.799, 8.959, 23.42], [7.798, 6.153, 23.36], [9.595, 9.537, 17.704], [2.548, 4.86, 22.992], [7.797, 2.275, 21.894], [0.822, 4.728, 19.568], [7.817, 7.29, 19.623], [0.798, 2.274, 21.893], [6.048, 3.394, 21.598], [9.474, 5.994, 13.926], [3.88, 5.374, 15.259], [0.782, 2.001, 19.757], [6.051, 0.868, 21.412], [9.548, 4.859, 22.993], [0.796, 0.9, 23.364], [4.291, 1.981, 19.765], [4.859, 10.633, 15.56], [6.783, 6.258, 12.823], [7.832, 8.337, 15.613], [4.263, 9.938, 19.483], [9.695, 1.689, 15.503], [7.836, 4.04, 13.64], [5.854, 1.898, 17.692], [5.489, 6.033, 16.04], [1.259, 2.685, 15.828], [2.535, 1.828, 17.868], [0.682, 5.365, 15.716], [6.104, 5.741, 19.333], [7.851, 0.985, 15.536], [4.327, 7.28, 19.696], [0.643, 7.767, 14.833], [1.008, 9.422, 13.701], [9.453, 8.65, 12.854], [3.911, 2.521, 15.802], [8.023, 7.501, 13.899], [4.242, 3.256, 18.11], [8.959, 3.608, 15.34], [2.525, 4.06, 14.856], [5.205, 9.222, 13.376], [4.584, 8.034, 15.764]]}, "run_times": ["melt and quench of 2 cells with the learned potential PET-MAD, 64 runs (168 atoms): 4,384 to 7,392 s each on 4 vCPUs (AMD EPYC).", "r²SCAN relaxation, 128 runs (168 atoms): 112 to 1,447 s each on 16 vCPUs (AMD EPYC, Intel Xeon).", "HSE06 single point, 4 runs (168 atoms): 461 to 690 s each on 16 vCPUs (AMD EPYC, Intel Xeon)."]}